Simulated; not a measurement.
{"formula": "FeSc2VO6", "space_group": "P1", "property": "effective masses", "method": {"name": "r²SCAN+U without spin–orbit coupling or phonons, as the bare bands' conductivity masses, averaged over each edge's carriers at 300 K", "program": "The DFT code and BoltzTraP2 26.3.1"}, "notes": ["A carrier's mass is the harmonic mean over directions.", "The distance to the next band is the least at one k-point, among the states within 0.1 eV of the edge.", "The moments are held in their order, which a real crystal may have lost at 300 K. Another order, even of nearly the same energy, can halve or double a heavy mass.", "Values are capped at 50 mₑ. A heavier mass is only rough, and the interpolation's noise can make it far too light.", "These masses can depend strongly on the U, and with the same U two codes differed by a quarter in one of our tests. Real carriers in such a crystal may hop as small polarons, which are left out.", "The remaining notes are on the crystal's structure and ground state.", "In our tests on oxides, the gap in r²SCAN with a U missed measured ones by 0.5 eV on average, and was about as often too wide as too narrow.", "r²SCAN+U can choose the wrong magnetic order, or give one to a crystal that really has none."], "caution": "Some of these results are doubtful; see the notes after them.", "values": {"electron_mass_mₑ": 28, "electron_masses_by_direction_mₑ": {"at 2° from [10−1]": 16, "at 16° from b": 36, "at 16° from [111]": "over 50"}, "electron_density_of_states_mass_mₑ": 22, "effective_density_of_conduction_states_at_300_K_per_cm3": 2.6e+21, "distance_to_the_next_conduction_band_of_its_spin_eV": 0.03, "hole_mass_mₑ": 13, "hole_masses_by_direction_mₑ": {"at 6° from the normal to the ac plane": 5.3, "at 5° from [10−1]": 31, "at 6° from [101]": "over 50"}, "hole_density_of_states_mass_mₑ": 18, "effective_density_of_valence_states_at_300_K_per_cm3": 1.9e+21, "distance_to_the_next_valence_band_of_its_spin_eV": 0.32}, "structure": {"cell": {"a": 5.151, "b": 5.219, "c": 5.519, "alpha": 117.47, "beta": 90.75, "gamma": 118.95}, "sites": [["Fe", "1a", 0, 0, 0], ["Sc", "1a", 0.2142, 0.4402, 0.6384], ["Sc", "1a", 0.7118, 0.4327, 0.1421], ["V", "1a", 0.5079, 0.0196, 0.5244], ["O", "1a", 0.1335, 0.5621, 0.3364], ["O", "1a", 0.3147, 0.2073, 0.8055], ["O", "1a", 0.3926, 0.1908, 0.3199], ["O", "1a", 0.6101, 0.9263, 0.8227], ["O", "1a", 0.7644, 0.9229, 0.3389], ["O", "1a", 0.8876, 0.4989, 0.8116]], "relaxed_in": "r²SCAN+U (U = 2.5 eV on Fe and 1 eV on V)", "starting_structure": "a calculated one from the Alexandria database"}, "ground_state": {"method": "r²SCAN+U", "program": "dft", "energy_above_hull_meV_per_atom": 49, "magnetic_order": "antiferromagnetic"}, "notes_on_the_results": {"notes": ["Electrons: 15.5 mₑ at 2° from [10−1], 36.3 at 16° from b and 60 at 16° from [111], with a harmonic mean of 27.6. Their density-of-states mass, with all bands and valleys, is 22.1 mₑ. At the edge's own wavevector, the next band of its spin lies 0.15 eV higher. Among the states within 0.1 eV of the edge, that vertical distance falls to about 0.03 eV.", "Holes: 5.27 mₑ at 6° from the normal to the ac plane, 30.8 at 5° from [10−1] and 310 at 6° from [101], with a harmonic mean of 13.3. Their density-of-states mass, with all bands and valleys, is 17.8 mₑ. At the edge's own wavevector, the next band of its spin lies 0.49 eV lower. Among the states within 0.1 eV of the edge, that vertical distance falls to about 0.32 eV.", "The gap of these bands, 1.10 eV, is well under HSE06's, 1.84, but HSE06 can overstate the gaps of such compounds, so either may be the nearer.", "The magnetic cell is twice as large as the crystal's primitive cell. That folds the bands, so the next band can be the same one, brought from another wavevector."], "on_the_method": {"known_error": "We have no test on magnets or on bands as narrow as its electrons' and holes', whose masses depend strongly on the functional and the U, and whose real carriers often hop as small polarons."}}, "run_times": {"this_property": ["r²SCAN+U single point with band energies, 5 runs (20 atoms, 192 k-points, spin-polarised): from 31 s (bands at 1 k-point) to 2.0 min (bands at 320 k-points) on 16 vCPUs (AMD EPYC), summing to 6.2 min.", "BoltzTraP2, band interpolation and Boltzmann transport (20 atoms, 8 bands, 400 irreducible k-points): 4 s on 4 vCPUs (AMD EPYC).", "Together these used 99 vCPU-minutes."]}}